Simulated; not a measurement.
{"material": "amorphous SiO₂/largely crystalline HfO₂ with an oxide layer of 50% Ga and 50% Mo", "family": "dipole layers between amorphous silica and largely crystalline hafnia", "design": {"dopant": "Ga", "codopant": "Mo", "share": 50}, "added_cations_1e14_per_cm2": {"Ga": 3.63, "Mo": 3.63}, "method": "Learned potentials made this structure. NEP89 quenched the two films, and PET-MAD relaxed them, and then, with every mass set to 25 u, melted the middle of the stack at 5000 K, held it at 3200 K for 4.5 ps, cooled it to 1400 K in 9 ps and then to 100 K, and relaxed it. r²SCAN at 500 eV (PAW, Γ point, dipole correction) then relaxed it for up to 12 steps, towards 0.12 eV/Å. Atoms tagged 0 stayed where the potentials put them, and those tagged 2 moved as one body. The undoped stacks' and crystalline oxides' values were calculated beforehand in the DFT code, with the same PAW files. A threshold shift is the vacuum step of a blank, which is the same stack with a layer of HfO₂, less this stack's.", "check_against_measurements": "This method missed its check: for six elements, differences between mean shifts were 0.32 V off, where 0.25 was allowed and predicting no change gives 0.44. That supports a large change's direction, and not its size. The other quantities are unchecked. No measured shift was compared for Ga. No measured shift was compared for Mo.", "limits": "There is no silicon channel, gate metal or fixed charge, and the layer was put at the interface by hand. The potentials have no explicit long-range electrostatics. PET-MAD's energies favour large dipoles more than r²SCAN's do, so it probably exaggerates differences between layers. The slab's free faces can set its gap. The melt's height is fixed by an assumed volume for each oxide, which the added thickness mostly repeats.", "note": "This is one small glass. Its step scatters from glass to glass by 0.6 to 1.2 V, depending on the layer, so only the mean of many is a prediction. A state's shares are as the DFT code divides it among the atoms, and another division would give other shares.", "zero_of_the_shifts": "The blank only adds HfO₂ to HfO₂, which should shift nothing, yet its vacuum step lies 0.26 ± 0.05 V from that of the stack with no layer, for an unknown cause. So the zero of these shifts is unsure by about that much, and those from the blank were mostly more negative than the measured ones.", "threshold_shift_of_all_cells_V": {"mean": -0.004, "standard_error": 0.075, "cells": 128, "mean_from_the_stack_with_no_layer": 0.261}, "r2SCAN": {"vacuum_step_hafnia_less_silica_eV": -2.742, "slab_gap_eV": 1.731, "highest_filled_state_shares": {"Si": 0.03, "O": 0.96, "Hf": 0.0, "Ga": 0.0, "Mo": 0.0}, "lowest_empty_state_shares": {"Si": 0.0, "O": 0.37, "Hf": 0.04, "Ga": 0.0, "Mo": 0.6}, "threshold_shift_V": 0.437, "largest_force_left_eV_per_angstrom": 0.107, "dopants": {"Ga": {"effective_coordination_number": 3.84, "oxygen_bond_angstrom": 1.864, "share_of_its_oxygens_on_Si": 0.62, "share_of_its_oxygens_on_Hf": 0.31}, "Mo": {"effective_coordination_number": 4.28, "oxygen_bond_angstrom": 1.81, "share_of_its_oxygens_on_Si": 0.26, "share_of_its_oxygens_on_Hf": 0.47}}, "Si_O_Si_bridges": 39, "oxygens_on_one_Si": 18, "O_O_bonds": 0}, "structure_from_the_learned_potentials": {"cell_angstrom": [10.5, 10.5, 30.0], "elements": "Si O Si Si Si O O Si O O Si O O O O O Si O Si O O O O Si O Si Si O O O O Si O O O Si Si Si O O O Si Si Si Si O Si O O O O O O Si O O Si O O O O O O O O O Si O O Si O O Hf Hf O O O O Hf O Hf O O O O O O O Hf O O O O Hf Hf O O O Hf Hf O O Hf Hf O O O Hf O O O O O O O Hf Hf O Hf O O O O O O O O Hf O Hf O Hf Hf O O Hf O Hf O Hf O Hf Hf O O O O Ga O O Mo O O O O O O Ga O O Mo O Ga Ga O O Mo O Mo O", "tags": "00010100000110000111010101100011010000111011011010101100001101001110101121222121112211121121222212212221221122112221221111221112121121122122111111111111111111111111111111", "positions_angstrom": [[4.517, 4.554, 6.33], [3.075, 4.313, 7.023], [4.161, 9.939, 6.347], [7.8, 7.915, 12.334], [8.043, 7.101, 6.412], [4.17, 0.526, 10.397], [4.951, 3.144, 5.673], [3.866, 0.668, 8.828], [1.1, 3.578, 8.69], [8.564, 9.489, 8.778], [5.426, 1.963, 6.69], [10.376, 8.777, 10.795], [2.369, 4.175, 12.6], [9.339, 2.092, 8.418], [1.422, 2.11, 6.582], [8.844, 5.83, 5.816], [1.598, 0.598, 7.163], [6.751, 8.489, 13.429], [4.421, 0.735, 11.987], [7.8, 9.005, 11.134], [9.036, 8.365, 6.474], [5.389, 4.679, 11.929], [6.899, 2.22, 7.256], [8.657, 0.487, 14.566], [2.257, 0.732, 8.642], [5.81, 6.105, 11.359], [9.045, 9.646, 10.332], [7.51, 6.721, 7.91], [4.508, 1.939, 8.044], [8.569, 0.456, 6.521], [0.772, 5.359, 14.359], [0.191, 7.976, 12.194], [5.689, 4.797, 7.437], [4.549, 3.36, 14.179], [2.621, 10.382, 6.128], [6.006, 6.187, 8.209], [9.541, 4.578, 6.532], [8.461, 1.982, 7.037], [4.921, 7.341, 11.957], [5.678, 6.084, 9.757], [2.892, 6.555, 13.447], [9.264, 9.726, 7.311], [3.002, 2.979, 13.515], [3.9, 1.868, 17.776], [1.624, 3.633, 7.137], [4.48, 9.808, 12.779], [3.287, 6.988, 14.937], [5.227, 0.574, 5.875], [7.337, 6.468, 11.773], [0.638, 4.596, 6.272], [0.863, 6.495, 11.918], [5.017, 7.252, 7.488], [4.631, 7.859, 14.66], [5.148, 8.387, 13.182], [9.304, 4.631, 8.165], [4.519, 5.859, 5.339], [5.155, 7.275, 5.862], [0.322, 10.137, 7.356], [3.397, 5.519, 15.784], [0.996, 8.857, 13.299], [6.736, 7.377, 5.478], [2.19, 7.835, 15.72], [4.384, 8.617, 5.44], [4.37, 9.854, 7.986], [9.267, 7.696, 12.931], [9.638, 3.41, 10.601], [1.659, 5.597, 13.025], [8.979, 3.137, 6.015], [8.7, 6.752, 15.798], [10.008, 3.449, 9.05], [3.211, 1.634, 12.651], [9.403, 1.729, 15.25], [3.638, 2.93, 23.141], [1.788, 6.515, 20.533], [8.882, 1.519, 22.656], [3.64, 1.558, 24.615], [1.891, 4.048, 22.839], [6.815, 9.216, 17.192], [0.14, 2.933, 23.136], [6.759, 2.864, 20.913], [5.504, 1.436, 20.594], [3.718, 5.436, 21.027], [5.387, 1.519, 22.655], [3.636, 6.817, 24.586], [3.628, 0.038, 20.872], [0.165, 7.752, 20.938], [5.041, 2.503, 18.822], [1.894, 9.304, 22.827], [5.527, 6.425, 20.557], [7.223, 1.383, 17.654], [7.139, 4.378, 24.66], [0.095, 2.581, 21.054], [3.635, 4.375, 24.661], [0.142, 8.188, 23.107], [5.387, 5.526, 24.225], [8.887, 4.045, 22.844], [7.264, 0.254, 20.646], [3.645, 9.614, 24.645], [8.892, 0.263, 24.233], [0.493, 10.141, 18.38], [5.387, 4.046, 22.849], [0.141, 4.378, 24.654], [7.142, 8.184, 23.111], [3.582, 4.278, 19.4], [0.138, 6.818, 24.579], [5.384, 6.773, 22.633], [3.694, 2.665, 20.995], [8.977, 6.512, 20.558], [5.396, 9.302, 22.83], [1.891, 6.777, 22.629], [2.365, 8.958, 18.678], [7.024, 0.572, 15.042], [7.136, 1.56, 24.617], [0.143, 9.615, 24.645], [0.141, 1.559, 24.606], [9.165, 1.192, 20.376], [3.643, 8.185, 23.109], [7.136, 6.818, 24.588], [6.994, 4.0, 18.666], [3.455, 7.984, 20.922], [8.54, 0.606, 12.98], [8.625, 2.823, 19.269], [8.883, 6.774, 22.63], [7.146, 9.615, 24.651], [0.569, 3.426, 16.796], [7.293, 5.391, 20.406], [0.126, 1.589, 18.6], [1.89, 5.526, 24.218], [9.034, 10.077, 18.993], [7.136, 2.932, 23.142], [0.63, 0.02, 20.417], [7.222, 9.176, 19.343], [8.888, 5.526, 24.22], [0.063, 5.314, 20.151], [7.199, 7.932, 20.985], [5.394, 0.264, 24.234], [1.895, 1.521, 22.654], [10.396, 3.685, 18.716], [8.891, 9.303, 22.828], [1.894, 0.264, 24.231], [2.52, 5.884, 18.853], [1.857, 1.652, 20.495], [0.653, 9.032, 15.257], [5.336, 5.196, 18.938], [3.442, 3.297, 17.148], [2.053, 2.804, 14.83], [6.288, 4.003, 16.758], [4.694, 4.11, 15.938], [1.103, 0.203, 16.305], [0.106, 2.271, 12.818], [6.346, 0.328, 16.677], [7.904, 3.189, 12.729], [0.518, 5.845, 17.16], [8.738, 5.043, 18.093], [8.508, 7.492, 18.812], [5.276, 8.009, 19.266], [2.828, 0.998, 18.612], [0.633, 1.928, 15.717], [9.296, 0.726, 10.653], [5.346, 10.374, 19.015], [3.826, 9.289, 19.599], [9.244, 9.598, 15.061], [1.528, 4.722, 15.882], [6.04, 3.233, 12.727], [4.58, 0.929, 16.604], [5.782, 1.556, 12.173], [9.479, 6.731, 17.271], [1.804, 3.38, 19.39], [9.175, 2.113, 11.959], [10.405, 8.431, 17.229]]}, "structure_after_r2SCAN": {"cell_angstrom": [10.5, 10.5, 30.0], "elements": "Si O Si Si Si O O Si O O Si O O O O O Si O Si O O O O Si O Si Si O O O O Si O O O Si Si Si O O O Si Si Si Si O Si O O O O O O Si O O Si O O O O O O O O O Si O O Si O O Hf Hf O O O O Hf O Hf O O O O O O O Hf O O O O Hf Hf O O O Hf Hf O O Hf Hf O O O Hf O O O O O O O Hf Hf O Hf O O O O O O O O Hf O Hf O Hf Hf O O Hf O Hf O Hf O Hf Hf O O O O Ga O O Mo O O O O O O Ga O O Mo O Ga Ga O O Mo O Mo O", "tags": "00010100000110000111010101100011010000111011011010101100001101001110101121222121112211121121222212212221221122112221221111221112121121122122111111111111111111111111111111", "positions_angstrom": [[4.517, 4.554, 6.33], [3.075, 4.313, 7.023], [4.161, 9.939, 6.347], [7.786, 7.94, 12.332], [8.043, 7.101, 6.412], [4.165, 0.536, 10.403], [4.951, 3.144, 5.673], [3.866, 0.668, 8.828], [1.1, 3.578, 8.69], [8.564, 9.489, 8.778], [5.426, 1.963, 6.69], [10.366, 8.82, 10.786], [2.328, 4.187, 12.569], [9.339, 2.092, 8.418], [1.422, 2.11, 6.582], [8.844, 5.83, 5.816], [1.598, 0.598, 7.163], [6.73, 8.503, 13.43], [4.384, 0.749, 11.992], [7.793, 9.037, 11.143], [9.036, 8.365, 6.474], [5.361, 4.718, 11.959], [6.899, 2.22, 7.256], [8.596, 0.5, 14.544], [2.257, 0.732, 8.642], [5.791, 6.132, 11.358], [9.03, 9.676, 10.327], [7.51, 6.721, 7.91], [4.508, 1.939, 8.044], [8.569, 0.456, 6.521], [0.708, 5.38, 14.294], [0.18, 8.003, 12.167], [5.689, 4.797, 7.437], [4.478, 3.376, 14.167], [2.621, 10.382, 6.128], [6.006, 6.187, 8.209], [9.541, 4.578, 6.532], [8.461, 1.982, 7.037], [4.899, 7.367, 11.954], [5.672, 6.087, 9.76], [2.855, 6.561, 13.44], [9.264, 9.726, 7.311], [2.948, 2.993, 13.493], [3.846, 1.854, 17.759], [1.624, 3.633, 7.137], [4.45, 9.829, 12.797], [3.241, 7.009, 14.926], [5.227, 0.574, 5.875], [7.313, 6.495, 11.78], [0.638, 4.596, 6.272], [0.859, 6.531, 11.873], [5.017, 7.252, 7.488], [4.589, 7.875, 14.652], [5.127, 8.406, 13.179], [9.304, 4.631, 8.165], [4.519, 5.859, 5.339], [5.155, 7.275, 5.862], [0.322, 10.137, 7.356], [3.324, 5.539, 15.775], [0.98, 8.878, 13.286], [6.736, 7.377, 5.478], [2.144, 7.865, 15.709], [4.384, 8.617, 5.44], [4.37, 9.854, 7.986], [9.261, 7.712, 12.91], [9.64, 3.431, 10.606], [1.627, 5.615, 12.98], [8.979, 3.137, 6.015], [8.574, 6.815, 15.771], [10.008, 3.449, 9.05], [3.159, 1.638, 12.646], [9.316, 1.737, 15.277], [3.529, 2.929, 23.121], [1.706, 6.573, 20.487], [8.772, 1.518, 22.635], [3.531, 1.557, 24.595], [1.782, 4.047, 22.818], [6.711, 9.191, 17.178], [0.03, 2.932, 23.116], [6.699, 2.839, 20.938], [5.422, 1.445, 20.581], [3.584, 5.452, 20.992], [5.278, 1.518, 22.635], [3.527, 6.816, 24.566], [3.542, 0.03, 20.886], [0.053, 7.772, 20.928], [4.977, 2.491, 18.812], [1.784, 9.303, 22.807], [5.412, 6.444, 20.528], [7.117, 1.357, 17.6], [7.03, 4.377, 24.639], [-0.02, 2.593, 21.026], [3.526, 4.374, 24.641], [0.033, 8.187, 23.087], [5.278, 5.525, 24.205], [8.778, 4.044, 22.824], [7.161, 0.249, 20.614], [3.536, 9.613, 24.625], [8.782, 0.262, 24.213], [0.384, 10.165, 18.348], [5.278, 4.045, 22.829], [0.032, 4.377, 24.634], [7.032, 8.183, 23.091], [3.472, 4.291, 19.364], [0.029, 6.817, 24.559], [5.275, 6.772, 22.613], [3.598, 2.665, 20.972], [8.88, 6.531, 20.534], [5.287, 9.301, 22.81], [1.782, 6.776, 22.609], [2.234, 8.96, 18.707], [6.96, 0.553, 14.994], [7.027, 1.559, 24.596], [0.034, 9.614, 24.625], [0.032, 1.558, 24.586], [9.05, 1.214, 20.341], [3.534, 8.184, 23.088], [7.027, 6.817, 24.567], [6.926, 4.05, 18.62], [3.373, 7.995, 20.908], [8.506, 0.634, 12.964], [8.518, 2.836, 19.21], [8.774, 6.773, 22.61], [7.036, 9.614, 24.63], [0.503, 3.458, 16.776], [7.194, 5.411, 20.37], [0.038, 1.614, 18.575], [1.781, 5.525, 24.198], [8.926, 10.106, 18.955], [7.027, 2.93, 23.122], [0.517, 0.044, 20.386], [7.127, 9.183, 19.304], [8.779, 5.524, 24.2], [-0.034, 5.352, 20.098], [7.088, 7.943, 20.956], [5.285, 0.262, 24.214], [1.786, 1.52, 22.633], [10.304, 3.702, 18.681], [8.782, 9.302, 22.808], [1.785, 0.263, 24.211], [2.403, 5.886, 18.813], [1.755, 1.664, 20.478], [0.611, 9.065, 15.229], [5.233, 5.196, 18.934], [3.381, 3.291, 17.148], [1.993, 2.836, 14.812], [6.193, 4.039, 16.744], [4.602, 4.118, 15.914], [1.042, 0.239, 16.285], [0.084, 2.291, 12.846], [6.261, 0.297, 16.615], [7.879, 3.204, 12.71], [0.418, 5.897, 17.05], [8.653, 5.069, 18.038], [8.42, 7.515, 18.786], [5.152, 8.018, 19.237], [2.775, 0.992, 18.618], [0.559, 1.966, 15.681], [9.28, 0.757, 10.652], [5.24, 10.374, 19.0], [3.728, 9.321, 19.586], [9.202, 9.612, 15.029], [1.44, 4.754, 15.824], [6.02, 3.26, 12.71], [4.501, 0.924, 16.574], [5.734, 1.581, 12.201], [9.383, 6.768, 17.228], [1.7, 3.382, 19.378], [9.168, 2.144, 11.952], [10.309, 8.464, 17.189]]}, "run_times": ["melt and quench of 2 cells with the learned potential PET-MAD, 64 runs (170 atoms): 2,516 to 6,238 s each on 4 vCPUs (AMD EPYC, Intel Xeon).", "r²SCAN relaxation, 128 runs (170 atoms): 104 to 777 s each on 16 vCPUs (AMD EPYC, Intel Xeon).", "HSE06 single point, 4 runs (170 atoms): 717 to 987 s each on 16 vCPUs (AMD EPYC, Intel Xeon)."]}